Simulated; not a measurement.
{"material": "P-3m1 La₂O₃(0001) on P6₃/mmc Ru(0001)", "what": "A dielectric film's permittivity, and the inverse capacitance of its ideal interface, calculated in r²SCAN+rVV10", "check_against_measurements": "The interface capacitance from this method failed its check against measurements, so it is only an ideal, abrupt interface's and shouldn't be taken for a real device's. On six measured capacitors it did worse than guessing, being about 60 m²/F too low for two of amorphous Al₂O₃, for which sapphire stood in, and from 7 too low to 9 too high for the others. The permittivities were far better than guessing, but also missed the bars that were set beforehand: the static one through a few crystals with soft modes, and the electronic one narrowly.", "cell": {"method": "Both lattices are from r²SCAN+rVV10 in VASP, and the electrode is strained to fit the film. This is the pair's smallest fit, whose faces needn't be those that would grow. The learned potential PET-MAD, with D3's dispersion, relaxed 32 placings and chose the endings and how the two lie. r²SCAN+rVV10 in our DFT code then relaxed the stack to 0.01 eV/Å, within any symmetry that it nearly had, and with the electrode's last 3 Å held where that potential left it. The DFT runs have no spin. It wasn't searched for unstable modes, and nothing tests whether the two would react.", "film": {"bulk_lattice_lengths_A": [3.924, 3.924, 6.077], "atoms": 60, "thickness_between_outer_atoms_A": 23.1, "plane_at_the_interface_before_relaxing": "3 O"}, "electrode": {"bulk_lattice_lengths_A": [2.699, 2.699, 4.267], "atoms": 42, "thickness_between_outer_atoms_A": 11.0, "plane_at_the_interface_before_relaxing": "7 Ru", "strain_in_the_plane": "−4.8% and −4.8%"}, "shortest_distance_across": "2.08 Å, from the electrode's Ru to the film's O"}, "definitions": "The permittivity is along the film's normal. For a film of thickness t, 1/C per area is t/(ε ε₀) plus this one interface's inverse capacitance, and a capacitor's other interface adds its own. t counts from where the film would begin if all its atoms had the density of its middle, and each Å by which that plane is moved into the film adds 11.29/ε m²/F. A negative value only means that the film acts thinner than t. The added oxide thickness is the same quantity in Å of SiO₂. The electrode's imperfect screening is included. A small part of that, the Fermi level's rise within its bands, was worked out from its levels outside the program. Here t counts from 1.23 Å above the electrode's highest atom. Our DFT code's own output counts t from the input's dielectric_boundary, midway between the two sides, and lacks that small part, so it prints another value.", "with_relaxed_ions": {"method": "r²SCAN+rVV10, on 5×5 k-points with 0.15 eV of Gaussian smearing. A charged sheet over the film draws in 3×10¹² electrons per cm², and the values come from a straight line through the potential's change in the film. The ions relax in its field, at 0 K, with the film free along its normal and in shear but clamped in its plane. Constant forces cancel those that the first relaxation left.", "program": "Our DFT code (PAW, 500 eV)", "known_error": "The permittivity was a median of 4% from measurements at room temperature, on 39 crystals, but four of the five measured above 30 came out 18 to 110% too high. The inverse capacitance failed its check, and in trials on about 40 stacks a thicker film, a tighter relaxation or an electrode's finer k-mesh moved it by up to 0.8 m²/F, but for one that then fell into another structure.", "warnings": ["Some of these results are doubtful; see the notes after them."], "errors_from_the_lines_bend_and_any_leak_alone": {"permittivity": 0.5, "inverse_capacitance_m2_per_F": 0.1}, "static_permittivity": 25.3, "inverse_interface_capacitance_m2_per_F": 0.7, "added_oxide_thickness_A": 0.3, "notes_on_the_results": {"warnings": ["The gate stack's results may be inaccurate because the permittivity varies by 2.1% near the middle of the film. Use a thicker film of one material."]}}, "with_frozen_ions": {"method": "r²SCAN+rVV10, on 5×5 k-points with 0.15 eV of Gaussian smearing. A charged sheet over the film draws in 3×10¹² electrons per cm², and the values come from a straight line through the potential's change in the film. The ions are frozen.", "program": "Our DFT code (PAW, 500 eV)", "known_error": "The permittivity was 5% too high on average, against 36 measured crystals. This inverse capacitance wasn't compared with measurements. A k-mesh twice as fine moved it by up to 0.3 m²/F on ten electrodes. VASP repeated it within 0.5 on five of the six stacks that had a value in both codes.", "errors_from_the_lines_bend_and_any_leak_alone": {"permittivity": 0.04, "inverse_capacitance_m2_per_F": 0.3}, "electronic_permittivity": 4.41, "inverse_interface_capacitance_m2_per_F": -0.8, "added_oxide_thickness_A": -0.3}, "bulk_crystal": {"method": "The dielectric response of the film's bulk crystal in r²SCAN+rVV10, along the film's normal, at 0 K and in a fixed cell", "program": "our DFT code", "known_error": "Against measurements, the electronic value was 5% too high on average (41 crystals). The static one was a median of 5% off (43), but up to 60% too high where a mode is soft, and over three times too high in rutile.", "pressure_at_this_lattice_GPa": 0.3, "static_permittivity": 24.9, "electronic_permittivity": 4.42}, "structure": {"about": "As relaxed above. The first 60 atoms are the film's.", "cell_in_the_plane_A": [[0.0, 6.797], [-5.886, -3.398]], "symbols": "O La O La O O La O La O O La O La O O La O La O O La O La O O La O La O O La O La O O La O La O O La O La O O La O La O O La O La O O La O La O Ru Ru Ru Ru Ru Ru Ru Ru Ru Ru Ru Ru Ru Ru Ru Ru Ru Ru Ru Ru Ru Ru Ru Ru Ru Ru Ru Ru Ru Ru Ru Ru Ru Ru Ru Ru Ru Ru Ru Ru Ru Ru", "positions_A": "-4.41 2.77 41.67; -2.44 1.64 41.06; -4.41 0.51 39.55; -4.41 2.77 38.07; -2.44 1.64 37.41; -4.41 2.77 35.63; -2.44 1.64 34.97; -4.41 0.51 33.47; -4.41 2.78 31.98; -2.45 1.64 31.32; -4.41 2.78 29.54; -2.45 1.64 28.88; -4.42 0.53 27.39; -4.42 2.79 25.89; -2.45 1.65 25.23; -4.44 2.84 23.43; -2.45 1.65 22.77; -4.33 0.91 21.18; -4.42 2.80 19.76; -2.46 1.67 18.53; -0.48 2.77 41.67; -4.41 5.04 41.06; -6.37 -2.89 39.55; -0.48 2.77 38.07; -4.41 5.04 37.41; -0.48 2.77 35.63; -4.41 -1.76 34.97; -0.48 0.51 33.47; -0.48 2.77 31.98; -4.41 -1.76 31.32; -0.48 2.77 29.54; -4.41 -1.75 28.88; -0.50 0.50 27.39; -0.48 2.78 25.89; -4.41 -1.75 25.29; -6.31 -0.62 23.43; -4.41 5.05 22.76; -0.87 7.21 21.18; -6.37 -0.62 19.76; -4.42 -1.74 20.28; -2.44 6.17 41.67; -0.48 5.04 41.06; -2.44 3.90 39.55; -2.44 6.17 38.07; -6.37 1.64 37.41; -2.44 6.17 35.63; -0.48 5.04 34.97; -2.45 3.91 33.47; -2.45 6.17 31.98; -0.49 5.04 31.32; -2.45 6.18 29.54; -0.49 5.04 28.88; -2.43 3.91 27.39; -2.45 6.18 25.89; -0.49 5.05 25.21; -2.49 -0.66 23.43; -6.38 1.65 22.77; -2.17 3.65 21.19; -2.47 -0.60 19.76; -6.38 1.66 19.11; -0.79 3.62 6.00; -2.19 3.13 8.13; -0.79 3.62 10.30; -2.18 3.13 12.52; -0.79 3.62 14.70; -2.21 3.12 16.85; -2.47 1.68 6.00; -3.87 1.19 8.13; -2.47 1.68 10.29; -3.87 1.20 12.52; -2.47 1.67 14.65; -3.85 1.17 16.85; -5.83 -2.21 6.00; -1.35 0.71 8.13; -5.83 -2.21 10.30; -1.35 0.70 12.52; -5.83 -2.21 14.67; -1.33 0.73 16.85; -4.15 -0.27 6.00; -5.55 -0.75 8.13; -4.15 -0.26 10.30; -5.55 -0.75 12.49; -4.15 -0.26 14.67; -5.51 -0.75 16.75; -1.63 -0.75 6.00; -3.03 -1.23 8.13; -1.62 -0.75 10.30; -3.02 -1.24 12.49; -1.61 -0.75 14.70; -3.04 -1.27 16.75; -4.99 2.16 6.00; -0.51 5.08 8.13; -4.99 2.16 10.30; -0.50 5.07 12.52; -4.99 2.15 14.70; -0.50 5.07 17.03; -3.31 4.10 6.00; -4.71 3.62 8.13; -3.30 4.10 10.30; -4.71 3.61 12.49; -3.30 4.10 14.67; -4.73 3.65 16.75"}, "run_times": ["structure search with the learned potential PET-MAD and D3 (102 atoms): 144 s on 16 vCPUs (Intel Xeon).", "r²SCAN+rVV10 relaxation of the stack in our DFT code (102 atoms): 1,515 s on 16 vCPUs (AMD EPYC).", "r²SCAN+rVV10 gating of the stack with frozen ions in our DFT code (102 atoms): 790 s on 32 vCPUs (AMD EPYC).", "r²SCAN+rVV10 gating of the stack with relaxed ions in our DFT code (102 atoms): 3,159 s on 60 vCPUs (Intel Xeon).", "r²SCAN+rVV10 dielectric response of the bulk crystal in our DFT code (5 atoms): 27 s on 16 vCPUs (AMD EPYC)."]}